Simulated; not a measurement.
{"formula": "TlPbI3", "space_group": "Cmcm", "property": "the gap in a hybrid made for molecules, with unscreened exchange at long range", "method": {"name": "a long-range corrected hybrid, starting from the crystal as relaxed in r²SCAN+rVV10", "program": "dft", "settings": {"hybrid": "LC-wPBE"}, "run_in": "LC-ωPBE", "as_run": ["The DFT code calculated the crystal as relaxed in r²SCAN+rVV10, with no atom moved, in LC-ωPBE, which has no exact exchange at short range and 100% at long range, on PBE."], "in_general": "CAM-B3LYP (Yanai et al., 2004) and LC-ωPBE (Vydrov and Scuseria, 2006) lack a crystal's screening. Spin–orbit coupling and zero-point motion are left out. Allowing for those, in our tests CAM-B3LYP's gaps were 1 to 3 eV too wide in semiconductors and main-group oxides, and LC-ωPBE's 4 to 5, reaching 5 and 7 with partly filled d shells. CAM-B3LYP was within about 1 eV in alkali halides and alkaline-earth fluorides. The DFT code gives the levels and the moments. Our own scripts find the band edges, taking levels between the k-mesh's points from a like hybrid of shorter range.", "caveats": ["Spin–orbit coupling, which is left out, may narrow this gap. In our tests on 186 insulators with lead, pooled over methods from PBE and r²SCAN to hybrids and G₀W₀, it took 0.3 eV off the gap in the median, and up to 1.4."]}, "notes": ["The DFT code calculated the crystal as relaxed in r²SCAN+rVV10, with no atom moved, in LC-ωPBE, which has no exact exchange at short range and 100% at long range, on PBE."], "values": {"band_gap_by_LC-ωPBE_in_eV": 6.99}, "structure": {"cell": {"a": 4.617, "b": 14.915, "c": 11.796}, "sites": [["Tl", "4c", 0, 0.2473, 0.25], ["Pb", "4a", 0, 0, 0], ["I", "4c", 0, 0.919, 0.25], ["I", "8f", 0, 0.356, 0.5583]], "relaxed_in": "r²SCAN+rVV10", "starting_structure": "a measured one from the Crystallography Open Database"}, "notes_on_the_results": {"notes": ["Band gap (LC-ωPBE): 6.99 eV, indirect, from a point near k = (0.21, 0, 0) to the zone-boundary point k = (0, 1, 0). The least direct gap is 7.11 eV, at the zone-boundary point k = (0, 1, 0). Spin–orbit coupling, which is left out, may narrow this gap. In our tests on 186 insulators with lead, pooled over methods from PBE and r²SCAN to hybrids and G₀W₀, it took 0.3 eV off the gap in the median, and up to 1.4. r²SCAN+rVV10's own gap is 2.44 eV, and direct. Here k is in the reciprocal axes of the conventional cell."]}, "run_times": {"this_calculation": ["LC-ωPBE single point (10 atoms, 24 k-points): 56 s on 16 vCPUs (AMD EPYC).", "The DFT code, double-range-separated hybrid single point with band energies (10 atoms, 24 k-points, bands at 5 k-points): 3.8 min on 16 vCPUs (AMD EPYC).", "Together these used 75 vCPU-minutes."]}}